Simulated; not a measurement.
{"formula": "Eu3Zn2Sb3O14", "space_group": "R-3m", "property": "orbital make-up of the electronic states", "method": {"name": "r²SCAN, with Löwdin's projections of the states", "program": "our DFT code", "known_error": "In our tests on 61 crystals, our DFT code and VASP agreed within 0.05 eV on a centre and 1 point on a share nine times in ten, but another choice of orbitals often changes a share by 10 to 60% of itself, and typically moves a centre by 0.1 eV, or by 0.3 for an early metal's d and 0.7 for a metal's p."}, "notes": ["Our DFT code projects the states on free atoms' orbitals, made orthogonal by Löwdin's method, and our own script averages over energy, so counts and shares are approximate.", "A shell's centre is the mean energy of the middle 80% of its filled states, over all its element's atoms, and its marks are the means around their 10% and 90% points. Its count includes its share of the bonds, so a formally empty shell has one too.", "What a shell has below the lowest energy that is counted, as in the 2s bands of N, O and F, is left out, so its count can be short.", "In our tests against measurement (in arXiv:1505.05245 and arXiv:2007.11150), r²SCAN put the d states of Zn and Cd 1.6 to 3.2 eV too high.", "Energies are from the valence-band top, and states are counted down to −12 eV, or −17 for Zn 3d and Sb 5s. A shell may have gaps between its marks, so its centre is a mean and needn't be a level. Weight in a distant band can pull a mark far out, and the centre too.", "The shares of the highest filled and the lowest empty state are means over any states that are degenerate with them. Those within 0.3 eV can differ, since a flatter band nearby can outweigh that state.", "The rest of the states lies in shells that aren't named, such as most elements' outer s, or in no orbital, as between the atoms. Most metals' empty p shells aren't projected on, so their neighbours' counts and shares take in part of that weight.", "The d shell of Eu is wide enough to take in part of the neighbours' states, so its weight in the filled states can be too high.", "These states are calculated without spin–orbit coupling, which would split Eu 4f and Sb 5p.", "The remaining notes are on the crystal's structure and ground state.", "r²SCAN puts Eu's filled 4f levels too high, which narrows the gap of a compound of divalent Eu or closes it, and its volume can be 5% too small. It also binds trivalent Eu too weakly, by about 0.6 eV for each Eu atom beyond its usual error, in our test against measurement.", "Beside the open 4f shell of trivalent Ce, Eu or Yb, the gap in r²SCAN usually opens at the 4f levels, and was 4 to 8 times too narrow in our tests on five oxides.", "r²SCAN can choose the wrong magnetic order, or give one to a crystal that really has none."], "caution": "The crystal's structure or ground state is in some doubt; see the notes after the results.", "structure": {"cell": {"a": 7.431, "c": 17.205}, "sites": [["Eu", "9d", 0.5, 0, 0.5], ["Zn", "3a", 0, 0, 0], ["Zn", "3b", 0, 0, 0.5], ["Sb", "9e", 0.5, 0, 0], ["O", "6c", 0, 0, 0.1111], ["O", "18h", 0.132, 0.868, 0.6878], ["O", "18h", 0.1469, 0.8531, 0.445]], "relaxed_in": "r²SCAN", "starting_structure": "a guess, made by putting other elements into another crystal's structure, and relaxing or resizing it with learned potentials"}, "values": {"filled_shells": {"Eu 5d": {"electrons_per_atom": 1.1, "centre_eV": -3.04, "lower_mark_eV": -5.3, "upper_mark_eV": -1.5}, "Eu 4f": {"electrons_per_atom": 6.2, "centre_eV": -1.02, "lower_mark_eV": -1.8, "upper_mark_eV": -0.4}, "Zn 3d": {"electrons_per_atom": 9.9, "centre_eV": -4.64, "lower_mark_eV": -5.6, "upper_mark_eV": -2.5}, "Sb 5s": {"electrons_per_atom": 0.7, "centre_eV": -8.4, "lower_mark_eV": -9.5, "upper_mark_eV": -4.9}, "Sb 5p": {"electrons_per_atom": 1.1, "centre_eV": -5.14, "lower_mark_eV": -7.2, "upper_mark_eV": -2.9}, "O 2p": {"electrons_per_atom": 5.0, "centre_eV": -2.74, "lower_mark_eV": -5.8, "upper_mark_eV": -1.1}}, "shares_within_0.3_eV_of_the_valence_band_top_percent": {"Eu 4f": 60, "O 2p": 35, "Eu 5d": 1, "Zn 3d": 1, "the rest": 2}, "shares_within_0.3_eV_of_the_conduction_band_bottom_percent": {"Eu 4f": 81, "O 2p": 16, "the rest": 2}, "shares_of_the_highest_filled_state_percent": {"Eu 4f": 54, "O 2p": 43, "Zn 3d": 1, "the rest": 2}, "shares_of_the_lowest_empty_state_percent": {"Eu 4f": 91, "O 2p": 6, "the rest": 3}, "other_spins_edge_below_the_valence_band_top_eV": 0.3, "other_spins_edge_above_the_conduction_band_bottom_eV": 2.33, "top_and_bottom_have_opposite_spins": false}, "ground_state": {"method": "r²SCAN", "program": "our DFT code", "energy_above_hull_meV_per_atom": 0, "magnetic_order": "ferromagnetic", "kind_of_order_is_decided_in_this_method": false}, "notes_on_the_results": {"notes": ["The remaining notes are on the crystal's structure and ground state.", "Its Eu has a moment of about 6 μB, which marks it as trivalent, or nearly so. The real trivalent ion has no moment in its ground state, since its orbital moment, which is left out here, cancels its spin. r²SCAN also puts its one empty majority-spin 4f level at or just above the Fermi level, which closes any real gap or makes it far too narrow.", "The magnetic order is undecided, since the lowest states are too close to rank with confidence.", "The gap depends on the order: in r²SCAN and on the same k-points, another state, with opposed spins and no net moment, has a gap that is 0.10 eV wider."]}, "run_times": {"this_property": ["Our DFT code, r²SCAN single point with density of states (22 atoms, 5×5×5 k-mesh, 9×9×9 k-mesh for the density of states, spin-polarised): 52 s on 16 vCPUs (AMD EPYC)."]}}